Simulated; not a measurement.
{"property": "capture of carriers at a defect's level", "host": "wurtzite AlN", "formula": "AlN", "space_group": "P6_3mc", "defect": "a vacancy of N", "symbol": "v_N", "level": "(+1/0)", "series": ["Capture at the levels of v_N in wurtzite AlN", "Capture at the (+1/0) level of v_N in wurtzite AlN, alone and with a neighbouring defect", "Capture at the (+1/0) level of defects on a site of N in wurtzite AlN", "Capture at the (+1/0) level of a vacancy on an anion's site, in several hosts"], "method": "Every value is calculated by DFT, and not measured, in our plane-wave PAW DFT code. Each is under its method's name: the screened hybrid HSE06; DD-r²SCAN, which is r²SCAN with a share of 1/ε∞ = 0.236 of unscreened exact exchange; the middle-range hybrid HISS; or plain r²SCAN, whose gap is too narrow. The cell has 160 sites, on r²SCAN's lattice, with one mean-value k-point and smooth cutoffs centred on 480 eV (HSE06 and HISS) and 510 eV (DD-r²SCAN and r²SCAN). Each charge's start came from a search of many sites, shapes and spins in r²SCAN and HSE06, on an earlier build. HSE06 relaxed those starts. To find two states that a downhill path joins, one charge's structure is then given the other charge and relaxed. Each method relaxed both states at those spins, and followed each along the line through the minima, with closed shells kept unpolarised. Lower electronic states were searched for at both minima's structures, and not at the other points. The points take a looser SCF tolerance than the default, which moved a test's energy by under 0.2 meV. Where the carrier leaves its orbital on the defect, the difference of the two curves is extended as a straight line. Levels have Kumagai and Oba's correction (Phys. Rev. B 89, 195205), and count from that method's own band edges. The ions beyond the cell are added, as a second vibration that a point charge displaces, to the relaxation energies, Huang–Rhys factors, light, barriers and cross-sections. Cross-sections follow Alkauskas, Yan and Van de Walle (Phys. Rev. B 90, 075202), on each method's anharmonic curves. All take HSE06's electron–phonon coupling with the bands within 26 meV of the edge, uncorrected for the cell's charge, and a point charge's Sommerfeld factor at HSE06's harmonic mean mass. That analysis is by our own code. There is no spin–orbit coupling, dispersion term, vibrational entropy or narrowing of the gap by vibrations.", "lab_check": {"result": "This kind missed most of the marks that were set before it was compared with measurements. Only its levels passed. The figures are HSE06's, mostly for Si, Ge and GaN, and no gate oxide or silicon nitride was checked.", "levels": "Passed in HSE06 and DD-r²SCAN, and missed in the other two. 55 of 57 were found, and missed by 0.13 eV on average (10% of the gap), and by up to 0.67. DD-r²SCAN's missed by 0.13, HISS's by 0.18 and r²SCAN's by 0.28. Differences within a host missed by 0.14 eV, which is 90% of their mean size, though those over 0.2 eV had the right sign in 93% of pairs. The only three in oxides (Ga₂O₃ and ZnO) were all about 0.4 eV too shallow (34 to 71% of their depth). HSE06's gaps of GaN and AlN are 8% too narrow, and the other hybrids' 5 to 16% too wide. Oxides' gaps may be further off.", "relaxation_energies": "Missed. 20 were too large by 0.17 eV on average (53% of the measured mean), as an offset and not a factor, and the other hybrids' were larger still. In GaN about 0.07 eV of that comes from how the measured ones are defined. Changes within a host were good to 28%, and those over 0.1 eV had the right sign in 96% of pairs. Ten phonon energies were 37% too low, largely as they leave out the ions beyond the cell.", "light": "Missed. All 16 energies were too low, by 0.45 eV on average (17%; DD-r²SCAN's missed by 12% and HISS's by 11%) and by up to 1.3 in ZnO, though changes over 0.2 eV within a host all had the right sign. Ten widths in GaN were within 11% on average, but their order was unreliable.", "cross_sections": "Missed badly. 30 of 44 got a value. The 16 that release under three times their relaxation energy were off by a median factor of 10, and by up to 10⁵. The other 14 were off by a median factor of about 6,000, and by up to 10¹⁰ or more, nearly all too low, as were all 7 at attractive centres.", "barriers": "Missed. The cross-sections' own had a value for only 11, which missed by 0.02 eV on average, or as much as their size. Of the 16 classical barriers on the curves, 8 were under 0.1 eV, and the rest were 0.12 to 2.3 eV. So a high barrier or a small cross-section here doesn't show that the real capture is slow."}, "known_error": "A random sample, of 69 levels of 25 defects, was repeated in HSE06 in a cell about twice as large, at one k-point. In gaps over 2 eV the levels moved by 0.3% of the gap on average, the relaxation energies by 1.5% of their mean and the barriers by 5% of theirs. In narrower gaps those were 1.3%, 7% and 27%, the last mostly in a few cases. Cross-sections typically moved under twofold, but at worst by over 10⁵ (in Ge). By the later, fuller set of those repeats, about one in nine distances between the minima, and one in seven Huang–Rhys factors, moved by 10% or more. Searching 26 crossings in all coordinates changed their barriers by about 20% of their mean, and lowered 5 by over 0.1 eV. In a small cell, VASP's HSE06 repeated 172 sums of the two relaxation energies to 0.3% of their mean in the wider gaps, and to 0.5% in the narrower. In one more it ended in another electronic state, and was 55% higher. A barrier that rests on an extended curve is rough. Searching 61 defects again, with three times the random moves, found a lower state at 7 of their 183 stable charges (4%).", "definitions": "Q is the mass-weighted distance along the straight line from the higher charge's minimum (x = 0) to the lower's (x = 1). A charge's relaxation energy is its energy at the other's structure above its own minimum. Its phonon energy is from the cell's curvature along Q about that minimum, and its Huang–Rhys factor counts the phonons in its relaxation. A barrier on the curves is the least classical energy at which the two states meet, with the carrier at its band's edge. Tunnelling or a crossing off the line can make a real activation energy far lower, and a repulsive centre's field adds to it. Marcus's is (released − λ)²/4λ, for the mean relaxation energy λ, where the two are within twofold. A capture is inverted if it releases more than the final charge's relaxation energy. Light's energies are vertical ones, between the level and that band's edge. They're given where they lie in the gap and both charges keep the carrier on the defect, and don't show that it glows. A width is at half height, for a Gaussian. It takes one vibration along the line for all those in the cell, and so is narrower than they would give wherever soft and stiff ones both take part. A cross-section is for direct capture by many phonons alone, into one final structure, and is the coefficient over √(3kT/m), with the density-of-states mass. It leaves out capture through excited or hydrogen-like states, other vibrations, Auger capture and light, so a real one can be far larger. The carrier is taken to be in its band, though many oxides trap holes by themselves. A host's atom between the sites, with an empty site beside it, has sometimes just swung aside by about 1 Å, with its bonds whole. A small v is a vacancy.", "notes_with_values_in_HSE06_unless_they_name_another_method": ["Some of these results are doubtful; see the notes after them."], "band_gap_eV": {"HSE06": 5.59, "DD-r²SCAN": 6.65, "HISS": 6.62, "r²SCAN": 4.91}, "level_above_valence_band_eV": {"HSE06": 4.24, "DD-r²SCAN": 4.74, "HISS": 4.83, "r²SCAN": 3.61}, "distance_between_the_minima_u½Å": {"HSE06": 1.76, "DD-r²SCAN": 1.76, "HISS": 1.78, "r²SCAN": 1.74}, "longest_move_of_an_atom_Å": {"HSE06": 0.14, "DD-r²SCAN": 0.14, "HISS": 0.14, "r²SCAN": 0.14}, "part_of_each_relaxation_energy_from_ions_beyond_the_cell_eV": 0.2, "states": [{"charge": 1, "net_spin_μB": 0, "structure_in_HSE06": "A 4-fold site of N is empty.", "relaxation_energy_eV": {"HSE06": 0.96, "DD-r²SCAN": 1.0, "HISS": 1.04, "r²SCAN": 0.94}, "phonon_energy_meV": {"HSE06": 45, "DD-r²SCAN": 46, "HISS": 47, "r²SCAN": 45}, "Huang_Rhys_factor": {"HSE06": 19.0, "DD-r²SCAN": 19.0, "HISS": 20.0, "r²SCAN": 18.0}}, {"charge": 0, "net_spin_μB": 1, "structure_in_HSE06": "A 4-fold site of N is empty.", "relaxation_energy_eV": {"HSE06": 0.91, "DD-r²SCAN": 0.98, "HISS": 1.01, "r²SCAN": 0.92}, "phonon_energy_meV": {"HSE06": 46, "DD-r²SCAN": 48, "HISS": 48, "r²SCAN": 46}, "Huang_Rhys_factor": {"HSE06": 17.0, "DD-r²SCAN": 18.0, "HISS": 19.0, "r²SCAN": 17.0}}], "electron_capture": {"reaction": "v_N(+1) + e⁻ → v_N(0)", "centre": "attractive", "energy_released_eV": {"HSE06": 1.35, "DD-r²SCAN": 1.9, "HISS": 1.79, "r²SCAN": 1.29}, "barrier_rests_on_an_extended_curve_in": "HSE06, DD-r²SCAN, HISS and r²SCAN", "barrier_on_the_curves_eV": {"HSE06": 0.05, "r²SCAN": 0.05}, "Marcus's_barrier_eV": {"HSE06": 0.05, "DD-r²SCAN": 0.21, "HISS": 0.14, "r²SCAN": 0.04}, "emitted_light_eV": {"HSE06": 0.45, "DD-r²SCAN": 0.92, "HISS": 0.78, "r²SCAN": 0.38}, "its_width_at_0_K_eV": {"DD-r²SCAN": 0.52, "HISS": 0.52}, "absorbed_light_that_frees_the_carrier_eV": {"HSE06": 2.31, "DD-r²SCAN": 2.91, "HISS": 2.83, "r²SCAN": 2.23}, "doubts_on_the_cross_section": "An attractive centre often captures much faster through its hydrogen-like states.", "direct_multiphonon_cross_section_at_300_K_cm²": {"HSE06": 1.5e-15, "DD-r²SCAN": 2.6e-17, "HISS": 9.3e-17, "r²SCAN": 1.5e-15}, "its_range_among_the_hybrids_in_decades": 1.8, "in_HSE06": {"coupling_eV_per_u½Å": 0.01, "coupling_taken_at": "v_N(0)", "Sommerfeld_factor_at_300_K": 11.0, "coefficient_at_300_K_cm³_per_s": 3.3e-08, "cross_section_cm²": {"150 K": 2.6e-15, "450 K": 1.2e-15}, "its_activation_energy_near_300_K_eV": -0.02}}, "hole_capture": {"reaction": "v_N(0) + h⁺ → v_N(+1)", "centre": "neutral", "energy_released_eV": {"HSE06": 4.24, "DD-r²SCAN": 4.74, "HISS": 4.83, "r²SCAN": 3.61}, "barrier_on_the_curves_eV": {"HSE06": "over 2.5", "DD-r²SCAN": "over 2.5", "HISS": "over 2.5"}, "Marcus's_barrier_eV": {"HSE06": "over 2.5", "DD-r²SCAN": "over 2.5", "HISS": "over 2.5", "r²SCAN": 1.94}, "emitted_light_eV": {"HSE06": 3.28, "DD-r²SCAN": 3.74, "HISS": 3.79, "r²SCAN": 2.67}, "its_width_at_0_K_eV": {"HSE06": 0.56, "DD-r²SCAN": 0.58, "HISS": 0.59, "r²SCAN": 0.55}, "absorbed_light_that_frees_the_carrier_eV": {"HSE06": 5.15, "DD-r²SCAN": 5.73, "HISS": 5.84, "r²SCAN": 4.53}, "doubts_on_the_cross_section": "In HSE06 the capture releases over three times its relaxation energy, where one vibration gives far too little, and other routes usually take over.", "direct_multiphonon_cross_section_at_300_K_cm²": {"HSE06": "under 1e-24", "DD-r²SCAN": "under 1e-24", "HISS": "under 1e-24", "r²SCAN": "under 1e-24"}, "in_HSE06": {"coupling_eV_per_u½Å": 0.013, "coupling_taken_at": "v_N(0)", "Sommerfeld_factor_at_300_K": 1.0}}, "agreement_between_methods": {"the_level_lies": {"in the gap's upper half": "HSE06, DD-r²SCAN, HISS and r²SCAN"}, "the_lower_barrier_on_the_curves_is": {"the electron's": "HSE06, DD-r²SCAN, HISS and r²SCAN"}, "the_electron's_capture_is": {"inverted": "HSE06, DD-r²SCAN, HISS and r²SCAN"}, "the_hole's_capture_is": {"inverted": "HSE06, DD-r²SCAN, HISS and r²SCAN"}, "range_of_λ_among_the_hybrids_as_percent_of_its_mean": 9}, "atoms_in_HSE06": {"orbital_that_takes_the_carrier": "By Löwdin's projections at x = 0.5 and one k-point, which can make like atoms differ, it has 17% on Al4 (mostly p), 16% on Al1 (mostly p), 15% on Al3 (mostly p), 12% on Al2 (mostly p) and 5% on N3 (mostly p), and 4% on the half of the atoms that is furthest from the defect.", "bonds_and_near_distances_that_change_most_Å_from_+1_to_0": ["Al3–Al1 3.194 → 2.932", "Al4–Al2 3.193 → 2.944", "Al2–Al3 3.194 → 3.109", "N6–Al3 1.864 → 1.932", "N5–Al1 1.864 → 1.929", "Al2–N1 1.876 → 1.928", "Al5–N3 1.925 → 1.880", "Al4–N2 1.855 → 1.898", "Al4–N4 1.856 → 1.895"], "shortest_distances_between_a_vacancy's_neighbours_Å": ["Al–Al 3.19 → 2.93 (3.11 in the perfect crystal)", "Al–Al 3.19 → 2.94 (3.07 in the perfect crystal)", "Al–Al 3.19 → 3.11 (3.11 in the perfect crystal)", "Al–Al 3.19 → 3.11 (3.07 in the perfect crystal)", "Al–Al 3.19 → 3.12 (3.11 in the perfect crystal)", "Al–Al 3.19 → 3.13 (3.07 in the perfect crystal)"], "columns": "atom | place at x = 0, in Å from the defect's middle | move to x = 1, in Å | moments at x = 0 and 1, in μB", "nearest_atoms": ["Al1 | 0.00 -1.84 0.60 | -0.10 0.09 0.04 | 0.00 0.15", "Al2 | 1.60 0.92 0.60 | -0.05 -0.02 -0.10 | 0.00 0.12", "Al3 | -1.60 0.92 0.60 | 0.04 -0.13 0.03 | 0.00 0.14", "Al4 | 0.00 0.00 -2.01 | 0.08 0.05 0.10 | 0.00 0.14", "N1 | 1.55 0.89 2.48 | -0.02 -0.01 -0.05 | 0.00 0.00", "N2 | 0.00 -1.79 -2.48 | 0.00 0.03 0.01 | 0.00 0.00", "N3 | 1.55 0.90 -2.48 | 0.06 0.03 -0.07 | 0.00 0.06", "N4 | -1.55 0.90 -2.48 | 0.03 -0.01 0.01 | 0.00 0.01", "N5 | 1.55 -2.68 -0.01 | -0.05 0.04 0.03 | 0.00 0.00", "N6 | -1.54 2.69 -0.01 | 0.01 -0.06 0.03 | 0.00 0.00", "Al5 | 1.56 0.90 -4.40 | 0.01 0.01 -0.03 | 0.00 0.01"]}, "curves_in_HSE06": {"columns": "x | Q in u½Å | the cell's energy in eV above its own minimum, of v_N(+1) | of v_N(0). Brackets mark a point that the curve leaves out, as one charge's electrons are changing their state there or before it, and a dash one that wasn't obtained.", "points": ["-1.89 | -3.33 | 2.597 | (4.074)", "-1.38 | -2.43 | 1.397 | (2.718)", "-0.90 | -1.58 | 0.597 | (1.728)", "-0.43 | -0.76 | 0.138 | (1.058)", "0.00 | 0.00 | 0.000 | (0.707)", "0.25 | 0.44 | 0.047 | 0.422", "0.50 | 0.88 | 0.189 | 0.191", "0.75 | 1.32 | 0.426 | 0.049", "1.00 | 1.76 | 0.761 | 0.000", "1.42 | 2.51 | 1.554 | 0.147", "1.85 | 3.26 | 2.651 | 0.610", "2.28 | 4.01 | 4.050 | 1.411", "2.72 | 4.78 | 5.812 | 2.614"]}, "host_crystal": {"primitive_cell_Å": ["3.1071 0.0000 0.0000", "-1.5536 2.6908 0.0000", "0.0000 0.0000 4.9789"], "supercell_matrix": [[-4, 0, 0], [1, -2, 2], [2, 5, 0]], "nearest_image_Å": 12.4, "means_over_directions_in_r²SCAN": {"optical_permittivity": 4.24, "static_permittivity": 8.23, "mean_longitudinal_optical_phonon_meV": 113}, "masses_of_one_band_and_valley_in_HSE06": {"electron": {"density_of_states": 0.3, "harmonic_mean": 0.3}, "hole": {"density_of_states": 1.6, "harmonic_mean": 0.64}}}, "notes_on_the_results": {"notes_with_values_in_HSE06_unless_they_name_another_method": ["In HSE06 the carrier changes its orbital on the defect between the minima. The curves keep to one orbital, so barriers beyond that change are less sure."]}, "run_times": ["HSE06 relaxation and search for lower electronic states in our DFT code, 3 runs (159 atoms): 14 to 17 s each on one H200.", "HSE06 in our DFT code: both charges' relaxations, the points of both curves, and the searches for lower electronic states (159 atoms): 145 s on one H200.", "HSE06 relaxation of the perfect supercell, and band edges in the primitive cell, in our DFT code (160 atoms): 16 s on one H200.", "HSE06 electron–phonon couplings with the band edges in our DFT code (159 atoms): 78 s on one H200.", "DD-r²SCAN in our DFT code: both charges' relaxations, the points of both curves, and the searches for lower electronic states (159 atoms): 146 s on one H200.", "DD-r²SCAN relaxation of the perfect supercell, and band edges in the primitive cell, in our DFT code (160 atoms): 17 s on one H200.", "HISS in our DFT code: both charges' relaxations, the points of both curves, and the searches for lower electronic states (159 atoms): 163 s on one H200.", "HISS relaxation of the perfect supercell, and band edges in the primitive cell, in our DFT code (160 atoms): 34 s on one H200.", "r²SCAN in our DFT code: both charges' relaxations, the points of both curves, and the searches for lower electronic states (159 atoms): 439 s on 32 vCPUs (AMD EPYC).", "r²SCAN relaxation of the perfect supercell, and band edges in the primitive cell, in our DFT code (160 atoms): 12 s on one H200."]}